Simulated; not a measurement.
{"formula": "TlPrTe2", "space_group": "R-3m", "property": "Seebeck coefficient against doping and temperature", "of": {"carriers": "electrons"}, "method": {"name": "Boltzmann equation at a constant relaxation time, on HSE06's bands without spin–orbit coupling, as our own script fitted them to its levels and r²SCAN's", "program": "Our DFT code and BoltzTraP2 26.3.1", "known_error": "In our tests on 16 doped crystals with gaps under 1 eV in r²SCAN, it missed 66 measured coefficients by 20 μV/K in the median, and nine in ten by under 70. Those tests were with spin–orbit coupling. Our checks add no k-points between the lines that a note describes, so a value can occasionally be off by several times what they show, above all where many bands cross near an edge, as in a supercell."}, "notes": ["Each mass is that of one parabolic band with as many electrons and the same conductivity or Seebeck coefficient. Those are of the electrons alone, and count the undoped crystal's own among them.", "The values without an axis are for grains of all orientations side by side.", "While one sign of carrier conducts, the coefficient depends on how the relaxation time changes with energy, and not on its length. The second set of values has scattering in proportion to the density of states, which in doped crystals missed measurements by more, nearly always falling short, and sometimes had the wrong sign.", "The highest power factor is sought among the dopings of 10¹⁷ to 10²¹ per cm³ that give the coefficient the carriers' own sign, and leave the Fermi level within 0.5 eV of the gap.", "Doping only moves the Fermi level in the static crystal's bands, which is crude at 10²¹ per cm³. Phonon drag and polarons are left out, and whether the crystal can be so doped or so heated isn't calculated.", "The remaining notes are on the crystal's structure and ground state.", "Pr is calculated as trivalent, with its 4f electrons held in the core, so their moment and levels are left out. Its PAW file is pslibrary's, regenerated with an added f projector that was set by agreement with VASP.", "Without spin–orbit coupling, a narrow gap in r²SCAN+rVV10 of a compound of Sb, Te, Hg or Tl can be too wide as well as too narrow.", "With spin–orbit coupling a gap in r²SCAN+rVV10 is usually too narrow, so it needn't be nearer the real one than the gap without.", "The ground state's values with spin–orbit coupling are our DFT code's without it, plus the changes that VASP finds in r²SCAN, since our DFT code can't add it with our PAW files that hold 4f electrons in the core."], "caution": "Some of these results are doubtful; see the notes after them.", "values": {"net_doping_per_cm3": [1e+18, 1e+19, 1e+20, 1e+21], "seebeck_coefficient_microvolt_per_K": {"300 K": [-568, -371, -185, -55], "600 K": [-660, -462, -268, -98], "900 K": [-629, -509, -314, -130]}, "seebeck_coefficient_with_scattering_by_density_of_states_microvolt_per_K": {"300 K": [-518, -321, -138, -40], "600 K": [-607, -411, -220, -75], "900 K": [125, -447, -271, -103]}, "seebeck_coefficient_by_axis_microvolt_per_K": {"a": {"300 K": [-570, -373, -186, -57], "600 K": [-663, -465, -271, -100], "900 K": [-657, -512, -316, -132]}, "c": {"300 K": [-552, -354, -163, -7], "600 K": [-615, -417, -220, -33], "900 K": [-211, -445, -253, -60]}}, "conductivity_over_relaxation_time_1e18_per_ohm_m_s": {"300 K": [0.053, 0.53, 5.2, 45], "600 K": [0.049, 0.49, 4.9, 43], "900 K": [0.049, 0.46, 4.5, 41]}, "conductivity_over_relaxation_time_by_axis_1e18_per_ohm_m_s": {"a": {"300 K": [0.074, 0.74, 7.3, 65], "600 K": [0.07, 0.7, 6.9, 63], "900 K": [0.069, 0.65, 6.5, 60]}, "c": {"300 K": [0.012, 0.12, 1.1, 5.0], "600 K": [0.0089, 0.089, 0.83, 4.3], "900 K": [0.0096, 0.065, 0.61, 3.6]}}, "undoped_seebeck_coefficient_microvolt_per_K": {"600 K": 288, "900 K": 177}, "undoped_seebeck_coefficient_with_scattering_by_density_of_states_microvolt_per_K": {"600 K": 776, "900 K": 515}, "undoped_seebeck_coefficient_by_axis_microvolt_per_K": {"a": {"600 K": 103, "900 K": 37}, "c": {"600 K": 745, "900 K": 533}}, "undoped_conductivity_over_relaxation_time_1e18_per_ohm_m_s": {"600 K": 0.00064, "900 K": 0.024}, "undoped_conductivity_over_relaxation_time_by_axis_1e18_per_ohm_m_s": {"a": {"600 K": 0.00068, "900 K": 0.026}, "c": {"600 K": 0.00055, "900 K": 0.021}}, "undoped_carriers_of_each_sign_per_cm3": {"600 K": 3700000000000000.0, "900 K": 1.5e+17}, "fermi_level_above_the_conduction_band_bottom_eV": {"300 K": [-0.11, -0.05, 0.03, 0.18], "600 K": [-0.27, -0.15, -0.02, 0.17], "900 K": [-0.45, -0.27, -0.09, 0.15]}, "conductivity_mass_in_electron_masses": {"300 K": [0.53, 0.53, 0.54, 0.62], "600 K": [0.57, 0.57, 0.58, 0.65], "900 K": [0.62, 0.62, 0.62, 0.68]}, "seebeck_mass_in_electron_masses": {"300 K": [1.8, 1.8, 1.8, 1.8], "600 K": [1.8, 1.8, 1.8, 1.8], "900 K": [1.8, 1.8, 1.8, 1.7]}, "highest_power_factor_over_relaxation_time_1e10_W_per_m_K2_s": {"300 K": 19, "600 K": 48, "900 K": 73}, "doping_at_that_power_factor_per_cm3": {"300 K": 2e+20, "600 K": 4e+20, "900 K": 6e+20}, "seebeck_coefficient_at_that_power_factor_microvolt_per_K": {"300 K": -127, "600 K": -152, "900 K": -164}, "gap_of_these_bands_eV": 0.95}, "structure": {"cell": {"a": 4.561, "c": 24.214}, "sites": [["Tl", "3a", 0, 0, 0], ["Pr", "3b", 0, 0, 0.5], ["Te", "6c", 0, 0, 0.2418]], "relaxed_in": "r²SCAN+rVV10", "starting_structure": "a calculated one from the Materials Project"}, "ground_state": {"method": "r²SCAN+rVV10", "program": "our DFT code", "energy_above_hull_meV_per_atom": 0, "magnetic_order_without_4f_moments": "none"}, "notes_on_the_results": {"notes": ["The bands are r²SCAN's, corrected by a fit to HSE06's own levels at 56 k-points. Near the edges the fit misses a point that is left out of it by about 1 meV, on average.", "The bands have a gap of 0.95 eV, against a gap of 0.76 eV in r²SCAN. The 4f electrons of Pr are held in the core. That leaves out their moments, which would scatter the carriers, and their levels, which may lie in the gap and trap them.", "Within 0.3 eV of their bottom, the conduction bands have minima at the zone-boundary point k = (0, 0.5, 1) (3 valleys). Here k is in the reciprocal axes of the conventional cell. Valleys with a barrier of under 15 meV between them count as one. Where two bands cross, the interpolation can make the crossing look like a valley.", "These bands leave out spin–orbit coupling, which our DFT code can't give with the PAW files that we made to hold 4f in the core. It would change the coefficient wherever it splits or moves a band's edge. In VASP's r²SCAN, the bands have a gap of 0.66 eV with it, and a gap of 0.77 eV without.", "The sums count the calculated bands' states within 1.2 eV of the band edges, with BoltzTraP2's limit on the Fermi function's argument (fd._FD_XMAX) set to 60. For the second set, our script finds the mean squared velocity at each energy in bins of 0.005 meV, on up to eight randomly shifted k-meshes.", "BoltzTraP2 interpolated the bands from 564 k-points that symmetry leaves distinct, and misses further points near the edges by about 1 meV. The crystal's lattice planes lie up to 8.1 Å apart, so each k-point near a band edge was put on a line of 16 across the zone, at right angles to those planes. As a check, the sums were repeated with lines of half as many, and with a Fourier series that is smoother from one line to the next, each time with other random shifts. That changes the given tables of Seebeck coefficients and conductivities by 2% or less, with a coefficient's size taken as at least 86 μV/K and at most 500.", "The undoped crystal's own electrons and holes change the coefficient by 10 μV/K or more up to 10¹⁸ per cm³ at 900 K, and the second set's often at heavier doping and lower temperature too. Those values hang on the gap, and on giving electrons and holes the same relaxation time.", "The undoped values hang on the gap, and the coefficient above all on the assumption that electrons and holes have the same relaxation time. At 600 K they hold only for a perfect crystal, since a real one's defects can outnumber so few carriers. At 300 K so few carriers cross the gap that they aren't given.", "The remaining notes are on the crystal's structure and ground state.", "The ground state's band edges weren't searched for again with spin–orbit coupling, so its gap with that may be too wide."]}, "run_times": {"this_property": ["Our DFT code, r²SCAN single point, 2 runs (4 atoms): 4 s (64 k-points) and 8 s (256 k-points) on 4 vCPUs (AMD EPYC).", "Our DFT code, r²SCAN single point with band energies, 8 runs (4 atoms, 196 k-points): from 8 s (bands at 8 k-points) to 16 s (bands at 124 k-points) on 4 vCPUs (AMD EPYC), summing to 87 s.", "Gaussian-process model of a hybrid's correction to the bands, 3 runs: 1 to 2 s each on 4 vCPUs (AMD EPYC), summing to 4 s.", "Our DFT code, HSE06 single point with band energies, 2 runs (4 atoms, 49 k-points, light settings): 81 s (bands at 20 k-points) and 2.1 min (bands at 28 k-points) on 16 vCPUs (AMD EPYC).", "Our DFT code, r²SCAN single point with band energies, 2 runs (4 atoms, 196 k-points): 7 s (bands at 151 k-points) and 8 s (bands at 150 k-points) on 16 vCPUs (Intel Xeon).", "BoltzTraP2, band interpolation and Boltzmann transport, 3 runs (4 atoms, 6 bands): from 14 s to 25 s (both of those: 564 irreducible k-points) on 4 vCPUs (AMD EPYC), summing to 60 s.", "BoltzTraP2, band interpolation and search for valleys (4 atoms, 6 bands, 269 irreducible k-points): 9 s on 4 vCPUs (AMD EPYC).", "Together these used 70 vCPU-minutes."]}}